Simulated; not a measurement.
{"formula": "PbTh(AsO4)2", "space_group": "C2/m", "property": "spin–orbit splittings at the band edges", "method": {"name": "r²SCAN with spin–orbit coupling", "program": "dft", "known_error": "In our tests on 11 semiconductors with no atom heavier than tellurium, r²SCAN's split-off energies were typically 5% under the measured ones (in Carrier and Wei, arXiv:cond-mat/0403409), while its gaps are usually too narrow, and its spin splittings have had only one test against measurement (Sakano et al., arXiv:1205.3005)."}, "notes": ["The bands, and so the gap, were made self-consistent with spin–orbit coupling, with no atom moved.", "The crystal has an inversion, which with time reversal keeps every level twofold, so no band's spins are split.", "Coordinates of k are in the reciprocal axes of the conventional cell.", "The remaining notes are on the crystal's structure and ground state.", "The gap in r²SCAN is typically 20 to 30% too narrow, by our tests.", "With spin–orbit coupling a gap in r²SCAN is usually too narrow, so it needn't be nearer the real one than the gap without."], "values": {"r²SCAN_gap_without_the_coupling_eV": 4.61, "r²SCAN_gap_with_the_coupling_eV": 4.24, "valence_top_at": "zone-boundary point k = (0.5, 0.5, 0.5)", "conduction_bottom_at": "zone-boundary point k = (0, 0, 0.5)", "valence_spin_splitting_meV": 0, "valence_spin_splitting_coefficient_α_eV_Å": 0, "conduction_spin_splitting_meV": 0, "conduction_spin_splitting_coefficient_α_eV_Å": 0}, "structure": {"cell": {"a": 8.473, "b": 5.764, "c": 8.072, "beta": 89.03}, "sites": [["Pb", "2a", 0, 0, 0], ["Th", "2c", 0, 0, 0.5], ["As", "4i", 0.3749, 0, 0.2531], ["O", "4i", 0.2602, 0, 0.4279], ["O", "4i", 0.2888, 0, 0.0712], ["O", "8j", 0.0134, 0.2556, 0.7263]], "relaxed_in": "r²SCAN", "starting_structure": "a calculated one from the Alexandria database"}, "ground_state": {"method": "r²SCAN", "program": "dft", "energy_above_hull_meV_per_atom": 35, "magnetic_order": "none"}, "notes_on_the_results": {"notes": ["Without the coupling, neither edge is a threefold level that lies clear of the other bands, so no split-off energy is given."]}, "run_times": {"this_property": ["r²SCAN+SOC single point with band energies (12 atoms, 48 k-points, with a search for the band edges over many further k-points): 19 s on 16 vCPUs (Intel Xeon)."]}}